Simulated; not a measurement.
{"formula": "Mn3Fe4V6O24", "space_group": "P-1", "property": "surface energy and band edges", "of": {"face": "(0 0 1)", "termination": "half a plane of O, with Fe at 0.13 Å beneath it as cut"}, "method": {"name": "r²SCAN+U (U = 1.7 eV on Mn, 2.5 eV on Fe and 1 eV on V) on a slab, with HSE06 for the band edges that are marked so", "program": "dft", "known_error": "Magnets with a gap are untested, and on ten faces of other crystals ionisation energies were on average 0.8 eV too low in r²SCAN and 0.4 eV off in HSE06, and up to 1.7 and 1.1 too low. No slab in those tests had a U."}, "notes": ["The slab was started in the crystal's magnetic order, and no other was tried at the face.", "The band edges are the crystal's own, and leave out the face's states in the gap.", "The moments are sizes, for each element's outermost atoms, however deep those lie. Each is within a sphere whose radius is about 0.4 of its atom's shortest bond, so a change in that bond at the face changes the value by that alone.", "The cut leaves half of one plane on each side, and a face that ends in a whole plane can have very different values.", "The cut breaks 7.5 Fe–O (2.00 to 2.11 Å) and 3.7 Mn–O (2.12 Å) bonds per nm², for the two new faces together.", "With a U, the d or f electrons at a face may have several states, and no other was sought.", "The slab is bare and stoichiometric. A learned potential (PET-OMat) chose its cut and starting positions, from which r²SCAN+U relaxed it, with its middle held. A reconstruction may have been missed.", "The remaining notes are on the crystal's structure and ground state.", "In our tests on oxides, the gap in r²SCAN with a U missed measured ones by 0.5 eV on average, and was about as often too wide as too narrow.", "r²SCAN+U can choose the wrong magnetic order, or give one to a crystal that really has none."], "caution": "Some of these results are doubtful; see the notes after them.", "structure": {"cell": {"a": 6.695, "b": 8.166, "c": 9.799, "alpha": 105.54, "beta": 106.14, "gamma": 102.47}, "sites": [["Mn", "1a", 0, 0, 0], ["Mn", "2i", 0.2856, 0.8049, 0.2942], ["Fe", "2i", 0.0461, 0.7102, 0.519], ["Fe", "2i", 0.3793, 0.455, 0.1083], ["V", "2i", 0.1026, 0.592, 0.8332], ["V", "2i", 0.2206, 0.1558, 0.7708], ["V", "2i", 0.3966, 0.2337, 0.3694], ["O", "2i", 0.0119, 0.2116, 0.6606], ["O", "2i", 0.0699, 0.5509, 0.6428], ["O", "2i", 0.1303, 0.5319, 0.1523], ["O", "2i", 0.13, 0.8023, 0.9161], ["O", "2i", 0.1824, 0.9395, 0.6906], ["O", "2i", 0.2168, 0.2038, 0.9558], ["O", "2i", 0.2366, 0.2873, 0.4684], ["O", "2i", 0.2559, 0.0246, 0.2342], ["O", "2i", 0.3317, 0.5356, 0.9226], ["O", "2i", 0.3561, 0.7624, 0.5043], ["O", "2i", 0.441, 0.3761, 0.2754], ["O", "2i", 0.4687, 0.2703, 0.7716]], "relaxed_in": "r²SCAN+U (U = 1.7 eV on Mn, 2.5 eV on Fe and 1 eV on V)", "starting_structure": "a calculated one from the Materials Project", "slab": {"atoms": 222, "thickness_A": 26.5, "surface_cell": {"a": 8.17, "b": 13.39, "gamma": 77.5}}}, "values": {"surface_energy_J_per_m2": 0.59, "ionisation_energy_eV": 6.43, "electron_affinity_eV": 4.98, "ionisation_energy_hse06_eV": 6.99, "electron_affinity_hse06_eV": 4.71, "gap_at_face_eV": 1.22, "filled_surface_states_above_valence_top_eV": 0.22, "tensile_surface_stress_averaged_over_directions_N_per_m": 0.2, "outer_atoms_move_out_from_slab_middle_A": {"O": -0.03}, "moment_within_spheres_of_topmost_atoms_μB": {"Fe": 3.77, "Mn": 3.99}, "their_moment_within_spheres_in_the_crystal_μB": {"Fe": 3.96, "Mn": 4.09}}, "ground_state": {"method": "r²SCAN+U", "program": "dft", "energy_above_hull_meV_per_atom": 0, "magnetic_order": "antiferromagnetic"}, "notes_on_the_results": {"notes": ["The surface stress isn't converged with thickness: a thinner slab gives 0.4 N/m."]}, "run_times": {"this_property": ["The learned potential PET-OMat, first guess at the structure, which DFT may not use (74 atoms): 20 s on 4 vCPUs (AMD EPYC).", "The learned potential PET-OMat, screening and relaxations of candidate slabs, 6 runs: from 8 s (at most 96 atoms) to 20 min (at most 200 atoms, 5 faces) on 16 vCPUs (AMD EPYC), summing to 43 min.", "r²SCAN+U relaxation in a fixed cell, 6 runs (4 k-points, spin-polarised, cell with vacuum): from 3.3 min (148 atoms, 6 steps) to 12 min (222 atoms, 10 steps) on 16 vCPUs (AMD EPYC), summing to 46 min.", "r²SCAN+U single point, 12 runs (spin-polarised): from 29 s (74 atoms, 18 k-points) to 6.0 min (222 atoms, 6 k-points, cell with vacuum) on 16 vCPUs (AMD EPYC), summing to 27 min.", "r²SCAN+U single point with band energies, 4 runs (spin-polarised): from 22 s (74 atoms, 8 k-points, bands at 1 k-point) to 14 min (222 atoms, 6 k-points, bands at 17 k-points, cell with vacuum) on 16 vCPUs (AMD EPYC), summing to 41 min.", "HSE06 single point with band energies (74 atoms, 6 k-points, bands at 1 k-point, spin-polarised): 89 s on 32 vCPUs (AMD EPYC).", "HSE06 single point, 3 runs (148 atoms, 2 k-points, spin-polarised, cell with vacuum): 8.0 to 8.1 min each on 16 vCPUs (AMD EPYC), summing to 24 min.", "Together these used 49 vCPU-hours.", "These runs were for 3 cuts of its faces together."]}}